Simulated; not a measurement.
{"formula": "C14H20Br3IN2", "space_group": "C2/c", "property": "orbital make-up of the electronic states", "method": {"name": "r²SCAN+rVV10, with Löwdin's projections of the states", "program": "our DFT code", "known_error": "In our tests on 61 crystals, our DFT code and VASP agreed within 0.05 eV on a centre and 1 point on a share nine times in ten, but another choice of orbitals often changes a share by 10 to 60% of itself, and typically moves a centre by 0.1 eV, or by 0.3 for an early metal's d and 0.7 for a metal's p."}, "notes": ["Our DFT code projects the states on free atoms' orbitals, made orthogonal by Löwdin's method, and our own script averages over energy, so counts and shares are approximate.", "A shell's centre is the mean energy of the middle 80% of its filled states, over all its element's atoms, and its marks are the means around their 10% and 90% points. Its count includes its share of the bonds, so a formally empty shell has one too.", "Energies are from the valence-band top, and states are counted down to −12 eV. A shell may have gaps between its marks, so its centre is a mean and needn't be a level. Weight in a distant band can pull a mark far out, and the centre too.", "The shares of the highest filled and the lowest empty state are means over any states that are degenerate with them. Those within 0.3 eV can differ, since a flatter band nearby can outweigh that state.", "The rest of the states lies in shells that aren't named, such as most elements' outer s, or in no orbital, as between the atoms.", "These states are calculated without spin–orbit coupling, which would split Br 4p and I 5p.", "The remaining notes are on the crystal's structure and ground state.", "In a crystal of molecules, the gap in r²SCAN+rVV10 was typically 35 to 45% narrower than by G₀W₀ in our tests.", "With spin–orbit coupling a gap in r²SCAN+rVV10 is usually too narrow, so it needn't be nearer the real one than the gap without."], "caution": "Some of these results are doubtful; see the notes after them.", "values": {"filled_shells": {"C 2p": {"electrons_per_atom": 2.8, "centre_eV": -5.05, "lower_mark_eV": -8.8, "upper_mark_eV": -1.9}, "H 1s": {"electrons_per_atom": 0.6, "centre_eV": -5.45, "lower_mark_eV": -9.8, "upper_mark_eV": -3.6}, "N 2p": {"electrons_per_atom": 3.5, "centre_eV": -7.08, "lower_mark_eV": -11.1, "upper_mark_eV": -2.7}, "I 5p": {"electrons_per_atom": 4.8, "centre_eV": -1.37, "lower_mark_eV": -3.8, "upper_mark_eV": 0.0}, "Br 4p": {"electrons_per_atom": 5.5, "centre_eV": -0.98, "lower_mark_eV": -2.7, "upper_mark_eV": -0.2}}, "shares_within_0.3_eV_of_the_valence_band_top_percent": {"Br 4p": 49, "I 5p": 46, "C 2p": 4, "the rest": 1}, "shares_within_0.3_eV_of_the_conduction_band_bottom_percent": {"I 5p": 35, "Br 4p": 30, "C 2p": 22, "N 2p": 6, "H 1s": 2, "the rest": 5}, "shares_of_the_highest_filled_state_percent": {"Br 4p": 47, "I 5p": 43, "C 2p": 9, "the rest": 1}, "shares_of_the_lowest_empty_state_percent": {"I 5p": 48, "Br 4p": 41, "C 2p": 3, "H 1s": 1, "N 2p": 1, "the rest": 6}}, "structure": {"cell": {"a": 13.876, "b": 10.853, "c": 13.398, "beta": 107.89}, "sites": [["C", "8f", 0.0579, 0.1435, 0.4844], ["C", "8f", 0.0482, 0.1854, 0.0633], ["C", "8f", 0.0947, 0.2741, 0.02], ["C", "8f", 0.1927, 0.311, 0.0744], ["C", "8f", 0.1967, 0.1693, 0.2122], ["C", "8f", 0.2563, 0.2406, 0.8293], ["C", "8f", 0.2556, 0.3918, 0.6854], ["H", "8f", 0.077, 0.1419, 0.5697], ["H", "8f", 0.0706, 0.0526, 0.4559], ["H", "8f", 0.0542, 0.3137, 0.9445], ["H", "8f", 0.0675, 0.0672, 0.1874], ["H", "8f", 0.1093, 0.2085, 0.4638], ["H", "8f", 0.1797, 0.2127, 0.7867], ["H", "8f", 0.1825, 0.4308, 0.6833], ["H", "8f", 0.1964, 0.0352, 0.3289], ["H", "8f", 0.2424, 0.3238, 0.6225], ["H", "8f", 0.2287, 0.3809, 0.0404], ["N", "8f", 0.1016, 0.1365, 0.1567], ["I", "4e", 0, 0.4366, 0.25], ["Br", "4e", 0, 0.9067, 0.25], ["Br", "8f", 0.187, 0.4318, 0.3945]], "relaxed_in": "r²SCAN+rVV10", "starting_structure": "a measured one from the Crystallography Open Database"}, "ground_state": {"method": "r²SCAN+rVV10", "program": "our DFT code", "energy_above_hull_meV_per_atom": 111, "magnetic_order": "none"}, "notes_on_the_results": {"notes": ["What a shell has below the lowest energy that is counted, as in the 2s bands of N, O and F, is left out, so its count can be short. That limit may run through a band here, so the marks and centres of N 2p may depend on it.", "The remaining notes are on the crystal's structure and ground state.", "The crystal's relaxation moved far from the starting structure.", "Its volume ends 7% smaller than in the measured structure from which it began. The calculation leaves out thermal and zero-point expansion."]}, "run_times": {"this_property": ["Our DFT code, r²SCAN+rVV10 single point with density of states (80 atoms, 3×3×3 k-mesh, 245-point k-mesh for the density of states): 5.3 min on 16 vCPUs (Intel Xeon)."]}}